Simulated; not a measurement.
{"fragment": "Al(C2H5)(CH3)", "formula": "AlC3H8", "face": "Al₃Ta(110)", "about": "Part of a network of reactions for the thermal atomic layer deposition of Al3Ta on itself. The slab was cut from the crystal at rev-vdW-DF2's lattice (a = 3.846, c = 8.550 Å), and is 8.1 Å thick, with its lowest 57% of atoms held and Al outermost. In rev-vdW-DF2 it had the lowest surface energy of 23 endings of 9 low-index faces that aren't polar, each in its smallest cell, at chemical potentials midway between those of the film's equilibria with its two neighbouring solids. In rev-vdW-DF2's tests of this slab with Cl, CO and an adatom, a finer k-mesh than the energies' moved an energy of adsorption by up to 0.01 eV (0.7%), a wider cell (where the site was the same) by 0.01 eV (0.6%), and more held layers by 0.04 eV (2.3%), where the percentages are of those energies' mean size.", "method": "Plane-wave PAW DFT. rev-vdW-DF2 made the structures and vibrations, from starts that learned potentials proposed, and r²SCAN+rVV10, optB88-vdW and RPBE are single points on those structures. optB88-vdW is close kin to rev-vdW-DF2, so their agreement shows little, and RPBE has no dispersion, so it binds large fragments too weakly. A star marks what is adsorbed. Each fragment is alone in its cell on a clean face, where a film that grows is crowded and rough. Energies are electronic, with no zero-point energy unless they say so. The slab is Al66Ta18, with its lowest 48 atoms held, in a cell of 1.40 nm² by 25 Å, with a dipole correction. Its k-mesh is 2×2 shifted for structures and 3×3 for energies, which are extrapolated from a Gaussian smearing of 0.2 eV. Each energy had a search for lower electronic states. rev-vdW-DF2's also tested for a magnet, and the other methods have spin only where it found one. Free molecules and solids were relaxed in rev-vdW-DF2 too, in cells and meshes of their own, and each method has one cutoff for them and the slab. Atoms count as bonded within 1.22 times the sum of their covalent radii plus 0.1 Å, and hollows of different stacking aren't told apart. Wavenumbers are with the slab held still, so by the reduced mass the stretch of a bond to one of its atoms is too low, by up to about half where that atom is much the lighter.", "search": "The learned potential PET-MAD relaxed 112 starts, which were made by docking it at random sites. It then tried 64 changes to the lowest. Another learned potential relaxed 144 more starts. DFT relaxed 5 of the proposed structures.", "known_errors": ["Against 9 binding energies of H, O and small molecules on Ru, Rh and Ir, derived from measurements, the mean absolute error was 0.33 eV (29% of the mean size) in rev-vdW-DF2, 0.49 (43%) in r²SCAN+rVV10, 0.33 (29%) in optB88-vdW and 0.29 (25%) in RPBE. In rev-vdW-DF2, all of them were too strong. RPBE's error is mostly that of NH₃ and two alkanes, which it binds too weakly or not at all. In rev-vdW-DF2, 7 differences between them of over 0.2 eV (0.61 on average) were 25% off, and 100% had the right sign. So rev-vdW-DF2 missed our pass mark (0.2 eV and 25%, with differences under 50% off and 85% right in sign). Trends between faces are barely tested. No measured case had a halogen, a precursor or a large ligand, or was on Mo or a compound.", "In all 26 whole reactions that were checked against tabulated enthalpies (of metal halides, carbonyls and RuO₄), all four methods put the way from the gaseous precursor to the film too far uphill, by a mean 1.6 to 1.9 eV a molecule (47% to 57% of the mean size). Their spread doesn't show this error, and how it's shared among the steps is unknown.", "A random 75 early fragments were searched again, about three times as hard and from another seed. In rev-vdW-DF2 that found a state over 0.1 eV lower (3% of a mean formation energy) in 6 of them, by at most 0.8 eV. The larger ones among them had had about 50 to 65 starts on PET-MAD, where later ones have 112."], "formation_energy_eV": {"reaction": "Al(solid) + 3 CH4(g) → Al(C2H5)(CH3)* + 2 H2(g)", "rev-vdW-DF2": 1.4, "r²SCAN+rVV10": 1.56, "optB88-vdW": 1.26, "RPBE": 2.24, "range": "0.98 eV, 61% of their mean size (0.30 eV without RPBE)", "signs": "agree"}, "in_rev-vdW-DF2": {"bonded": "Al to 4 Al and 1 Ta", "bonds_to_the_slab_Å": {"Al1–Ta(s)": [2.86], "Al1–Al(s)": [3.03, 3.03, 3.03, 3.03]}, "own_bonds_Å": {"Al1–C2": 2.01, "C2–C5": 1.54, "Al1–C9": 2.0}, "bader_charge_e": 0.01, "bader_charges_e": {"Al1": 1.52, "C2": -0.66, "C5": 0.03, "C9": -0.71}, "work_function_eV": {"clean": 4.01, "with_it": 4.1}, "d_band_centre_of_the_bonded_atoms_when_clean_eV": 0.47, "largest_move_of_a_slab_atom_Å": 0.04, "wavenumbers_cm-1": "42 51 58 80 114 122 146 162 173 227 265 522 555 581 611 677 894 924 965 1156 1164 1208 1357 1382 1392 1393 1438 1451 2886 2906 2907 2925 2954 2971 2984 2990", "poses_and_their_eV_above_it_on_the_structures_mesh": [["Al to 4 Al and 1 Ta", 0.0], ["Al to 3 Al and 1 Ta; C to 1 Al", 0.02], ["Al to 3 Al and 1 Ta; C to 1 Al", 0.06], ["Al to 4 Al and 1 Ta", 0.08]], "structure_Å": "Al1 0.00 0.00 1.60; C2 -1.65 -0.07 2.75; H3 -2.58 -0.02 2.15; H4 -1.63 0.84 3.37; C5 -1.68 -1.31 3.67; H6 -1.74 -2.24 3.09; H7 -2.55 -1.29 4.35; H8 -0.78 -1.37 4.30; C9 1.62 0.01 2.78; H10 1.61 -0.88 3.42; H11 1.56 0.88 3.45; H12 2.59 0.05 2.26; Ta(s) 0.00 0.00 -1.26; Al(s) -1.38 2.16 -0.01; Al(s) 1.38 -2.16 -0.01; Al(s) 1.39 2.16 -0.01; Al(s) -1.38 -2.16 -0.02"}, "run_times": ["a search for a fragment's poses with the learned potential PET-MAD (96 atoms): 989 s on 16 vCPUs (Intel Xeon).", "relaxations with a learned potential, and not DFT (96 atoms): 34 s on one shared H100.", "rev-vdW-DF2 relaxation of a slab, 6 runs (84 to 96 atoms): 35 to 504 s each on 16 vCPUs (AMD EPYC, Intel Xeon).", "rev-vdW-DF2 single point on a slab, with a search for lower electronic states, 4 runs (84 to 96 atoms): 18 to 485 s each on 16 vCPUs (AMD EPYC, Intel Xeon).", "r²SCAN+rVV10 single point on a slab, with a search for lower electronic states, 2 runs (84 to 96 atoms): 126 to 188 s each on 16 vCPUs (AMD EPYC).", "optB88-vdW single point on a slab, with a search for lower electronic states, 2 runs (84 to 96 atoms): 29 to 78 s each on 16 vCPUs (AMD EPYC, Intel Xeon).", "RPBE single point on a slab, with a search for lower electronic states, 2 runs (84 to 96 atoms): 28 to 67 s each on 16 vCPUs (AMD EPYC, Intel Xeon).", "rev-vdW-DF2 force constants of an adsorbate by finite differences in the DFT code, 2 runs (96 atoms): 524 to 537 s each on 16 vCPUs (AMD EPYC)."]}